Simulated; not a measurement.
{"formula": "Mg2HgZnS4", "space_group": "I-42m", "property": "point defect", "of": {"defect": "S vacancy"}, "method": {"name": "DD-RSH-CAM supercell at one k-point, with the atoms held where r²SCAN left them after a search in PBEsol, and corrected for its size", "program": "VASP 6.6.1, with our DFT code for the band gap and the permittivities, and pydefect 0.10.1 for the correction", "known_error": "Seven anion vacancies' levels were 0.2 eV from measured ones on average."}, "notes": ["Charges from +2 to 0 were calculated, in a supercell of 48 atoms whose images lie 10.6 Å apart. There, at one mean-value k-point, away from Γ, VASP relaxed eight defect structures with PBEsol, and then, with r²SCAN, the best at each charge that the defect held. A relaxation stops, often at its first step in the second functional, once it is predicted to gain under 4 meV more in the first or 8 meV in the second, and that gain is counted. One that runs out of steps may have up to 50 meV left. The size correction (after Kumagai and Oba) uses a static permittivity of 9.2 to 9.3 by axis.", "VASP then ran DD-RSH-CAM on three of the defect's structures and on the perfect cell, with the atoms held. Those are the states that were stable in r²SCAN or might become so, and the hybrid hasn't tested any other charge. The valence-band top is the perfect cell's highest level, moved by r²SCAN's step from its k-point to the true top, and the gap of 3.5 eV is DD-RSH-CAM's by our DFT code. These values leave out spin–orbit coupling, which hardly changes the ground state's gap. DD-RSH-CAM's share of exact exchange falls from 100% at short range to 20% at long range, which is the inverse of the crystal's electronic permittivity, and is half way between at 0.4 Å.", "Only the nearest neighbours are listed, so longer bonds may be left out.", "The remaining notes are on the crystal's structure and ground state.", "The gap in r²SCAN is typically 20 to 30% too narrow, by our tests."], "caution": "Some of these results are doubtful; see the notes after them.", "values": {"host_band_gap_eV": 3.52, "stable_charges": [2, 0], "further_charges_may_be_stable": true, "transition_levels": [{"charges": "+2/0", "above_valence_band_eV": 1.94, "below_conduction_band_eV": 1.58}]}, "structure": {"cell": {"a": 5.691, "c": 11.155}, "sites": [["Mg", "4d", 0, 0.5, 0.25], ["Hg", "2a", 0, 0, 0], ["Zn", "2b", 0, 0, 0.5], ["S", "8i", 0.2326, 0.2326, 0.374]], "relaxed_in": "r²SCAN", "starting_structure": "a calculated one from the Alexandria database"}, "ground_state": {"method": "r²SCAN", "program": "our DFT code", "energy_above_hull_meV_per_atom": 29, "magnetic_order": "none"}, "notes_on_the_results": {"notes": ["As the Fermi level rises through the gap, the defect's charge goes from +2 to 0. (+2/0) lies 1.94 eV above the valence-band top and 1.58 eV below the conduction-band bottom. It takes more than one electron at once (negative U), and there the charge +1 lies 0.46 eV higher. No negative state was found to be stable in the gap.", "Counting from the valence-band top, the study from r²SCAN's energies, in HSE06's gap of 2.8 eV, has (+2/0) at 1.28 eV. That puts (+2/0) 1.51 eV below HSE06's conduction-band bottom.", "At a charge of +2, its nearest Zn (at first 2.34 Å away) moves about 0.6 Å outwards, its 2 nearest Mg (at first 2.45 Å away) move about 0.6 Å outwards, and its nearest Hg (at first 2.57 Å away) moves about 0.6 Å outwards. At a charge of 0, one Hg atom nearby moves 1.2 Å towards the site, and then has 2 Mg at 2.98 Å and 3 S at 3.00 to 3.03 Å.", "No run was made at a negative charge, since the search stops where PBEsol shows no level of the defect's own for more electrons, so such a state isn't ruled out."]}, "run_times": {"this_property": ["Our DFT code, r²SCAN DFPT permittivity and Born charges with their ground state (8 atoms, 75 k-points, further k-points of its own for the field's response): 35 s on 4 vCPUs (AMD EPYC).", "Our DFT code, RPA@r²SCAN dielectric matrix at one q-point with its ground state (8 atoms, 4 k-points, 754 empty bands, 150 eV screening cutoff): 17 s on 16 vCPUs (AMD EPYC).", "Our DFT code, DD-RSH-CAM single point (8 atoms, 75 k-points): 33 s on 16 vCPUs (AMD EPYC).", "Our DFT code, r²SCAN single point (8 atoms, 75 k-points): 4 s on 4 vCPUs (AMD EPYC).", "Our DFT code, HSE06 single point (8 atoms, 75 k-points): 25 s on 16 vCPUs (AMD EPYC).", "Our DFT code, r²SCAN single point with band energies (8 atoms, 5×5×5 k-mesh, bands at 4 k-points): 6 s on 4 vCPUs (AMD EPYC).", "Our DFT code, r²SCAN DFPT Γ-point phonons, permittivity and Born charges with their ground state (8 atoms, 75 k-points, further k-points of its own for the field's response): 23 s on 16 vCPUs (AMD EPYC).", "pydefect, finite-size charge corrections, 9 runs: 2 to 3 s each on 4 vCPUs, summing to 23 s.", "Its runs, timed or not, include those on the perfect crystal, and the semilocal search for the defect's structures."]}}